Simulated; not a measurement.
{"formula": "TiVCu4Al2", "space_group": "P4/mmm", "property": "magnetic ground state among collinear orders", "method": {"name": "r²SCAN", "program": "dft", "known_error": "On metals of V to Ni other than oxides and halides in our tests, it told rightly whether a magnet has a net moment or is an antiferromagnet in 82 of 96, made strong magnets' net moments 14% too large on average, and gave moments to 13 of 22 that have no magnetic order. Its competing phases and elements may have used any of our builds. Put on one zero, their energies agreed within 0.13 meV per atom in nine of ten, but about one magnetic run in fifty ended in another state."}, "notes": ["The moments are spins alone, and a site's is that within a sphere whose radius is about 0.4 of its atom's shortest bond.", "Plain r²SCAN's moments in the antiferromagnetic metals that we tested were about right where the measured ones are large, but 1 to 2 μB too high where those are about 2 μB or less. Plain r²SCAN also gives moments, small or large, to many metals that have no magnetic order."], "caution": "Some of these results are doubtful; see the notes after them.", "structure": {"cell": {"a": 4.223, "c": 5.935}, "sites": [["Ti", "1a", 0, 0, 0], ["V", "1d", 0.5, 0.5, 0.5], ["Cu", "4i", 0, 0.5, 0.2467], ["Al", "1b", 0, 0, 0.5], ["Al", "1c", 0.5, 0.5, 0]], "relaxed_in": "r²SCAN", "starting_structure": "a calculated one from the Open Quantum Materials Database"}, "values": {"magnetic_order": "antiferromagnetic", "kind_of_order_is_decided_in_this_method": true, "net_moment_μB_per_formula_unit": 0.0, "site_moments_μB": {"V": [2.01, -2.01]}, "list_of_orders": [{"order": "the ground state's order (spins opposed in half of the V–V pairs at 4.21 Å and all at 5.96 Å)", "energy_meV_per_magnetic_atom": -42}, {"order": "spins opposed in half of the V–V pairs at 4.21 Å and 2/3 at 5.96 Å", "energy_meV_per_magnetic_atom": -2.8}, {"order": "spins opposed in none of the V–V pairs at 4.21 Å and 1/3 at 5.96 Å", "energy_meV_per_magnetic_atom": -0.4}, {"order": "parallel spins", "energy_meV_per_magnetic_atom": 0}, {"order": "spins opposed in all of the V–V pairs at 4.21 Å and none at 5.96 Å", "energy_meV_per_magnetic_atom": 30}]}, "ground_state": {"method": "r²SCAN", "program": "dft", "energy_above_hull_meV_per_atom": 59}, "notes_on_the_results": {"notes": ["By their coarse meshes of k-points, the list's energies can be several meV off.", "Spins are opposed in half of the V–V pairs at 4.22 Å and in all at 5.93 Å. The spins form alternating (101) layers, 3.4 Å apart.", "This is the lowest state found from seven collinear starts. The list's distances and energies, per V, are from rougher runs with fewer k-points, on the structure relaxed from parallel spins. With the two compared states relaxed and with the full k-points, this state lies 42 meV per V below parallel spins. The list leaves out further states, from +66 up.", "In its magnetic order, a distortion strains the crystal by up to 0.4%, which is averaged out in the structure that is given."]}}